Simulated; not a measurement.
{"subject": "Diffusion of O as an interstitial along the coincidence interface of tetragonal MoSi2(110) with Ta-terminated WC-type TaN(0001)", "series": ["Interstitials diffusing along the coincidence interface of tetragonal MoSi2(110) with Ta-terminated WC-type TaN(0001), in which the moving element changes", "Diffusion of O as an interstitial along interfaces of MoSi2 (C11b), in which the liner or cap changes"], "method": "Plane-wave PAW r²SCAN, at a cutoff of 540 eV, with no spin–orbit coupling, zero-point energy, tunnelling or entropy. The periodic cell has 135 sites and one defect, 9.0 Å from its images. Its size is fixed, as are the atoms at its second interface, 13.6 Å away through the MoSi2 and 11.1 Å on the other side. The perfect crystal's cell has 81 sites, and meshes that are about as dense. The perfect crystal's lowest form was also relaxed in r²SCAN in a cell of 432 sites. That changes its lowest energy by -0.08 eV in r²SCAN, -0.08 eV in PBEsol and -0.08 eV in RPBE, and the segregation energies count from there. The perfect crystal's barriers are still the smaller cell's. A learned potential proposed the defect's forms and the hops between them, some of several atoms at once, from 4.5 Å into the MoSi2, where heights are negative, to 1.0 Å beyond the interface. The guest wasn't tried on the sites of the TaN or inside that, where it may lie lower. An optimiser of ours then relaxed on r²SCAN's forces the forms that might be lowest, and the forms and saddles of the lowest routes, aiming at 0.03 eV/Å, on 6 k-points and with a Gaussian smearing of 0.25 eV. Those runs had no spin. Hops in which atoms pass from site to site in a ring round the cell, or that take an antisite about half its width from the rest of the defect, were left out. Each relaxed hop was traced from end to end, in steps that move no atom by more than about 1 Å, so a short one may have no points but its ends and its top. No frequencies were calculated. Each energy is a single point on 34 k-points, with a search for lower electronic states, extrapolated from a smearing of 0.15 eV. There the program solves a few k-points and interpolates to the rest, and the search's trials take a coarser mesh. The other methods are such single points on r²SCAN's deciding structures, on 34 k-points, scaled to their own volume of MoSi2: PBEsol (510 eV, lengths × 0.9978) and RPBE (510 eV, lengths × 1.0101). Lengths, charges and moments are r²SCAN's. A route is a chain of hops that carries O on without end, at least partly along the named direction, and its migration barrier is its highest point over that defect's lowest form. Each migration barrier counts from the lowest state in its own cell, so where the interface binds the mover it can have a higher one than the crystal and still carry more.", "known_errors": "In random cases without a gap, a second search, twice as hard and on another potential, changed the easiest direction's value by 0.03 eV on average (2% of the mean value), and by over 0.1 eV in 4 of 32, and the other direction's by 0.02 eV on average (1% of the mean value), and by over 0.1 eV in 3 of 32. In tests, mostly of metals' grain boundaries, a new search in a cell of about twice the area changed the easiest direction's value by 0.15 eV on average (8% of the mean value), and by over 0.1 eV in 7 of 12, and the other direction's by 0.13 eV on average (6% of the mean value), and by over 0.1 eV in 3 of 11. One ordered boundary or interface at 0 K isn't a real one, which is more disordered and has many routes. In MoSi2 and WSi2 a defect's energy can converge slowly with the cell's size. So a weak binding's sign may differ at a lower coverage. ", "lab_check": "This sort missed its lab check, of activation energies along wires' interfaces. Differences between liners or caps were off by 0.39 eV, or 128% of their measured size. Real liners and caps are often amorphous, and ours are crystals.", "clean_interface": {"method": "r²SCAN", "surface_cells_of_wire_and_partner": [4, 9], "angle_between_their_shortest_lattice_vectors_deg": 0.1, "wire_strain_percent": 0, "partner_principal_strains_percent": [2.8, 2.5], "wire_thickness_A": 13.6, "partner_thickness_A": 11.0, "wire_atoms_in_a_full_layer": 12, "wire_atoms_added_at_the_interface": 0, "wires_outer_layers": [{"atoms": 12, "spacing_from_the_partners_first_layer_A": 2.36}], "pairs_across_the_interface": {"Mo-N": {"shortest_A": 3.85}, "Mo-Ta": {"shortest_A": 2.56, "within_3.89_A": {"pairs_per_nm2": 24.0, "mean_A": 3.26}}, "Si-N": {"shortest_A": 3.72}, "Si-Ta": {"shortest_A": 2.53, "within_3.37_A": {"pairs_per_nm2": 25.4, "mean_A": 2.82}}}, "work_of_separation_J_m2": 4.58, "work_of_parting_one_layer_within_the_wire_J_m2": 3.77, "found_by": "learned potentials' searches over translations and the number of the wire's formula units, with the lowest forms relaxed in r²SCAN. The orientation and termination were chosen, and the interface was kept sharp."}, "in_the_perfect_crystal": [{"defect": "O as an interstitial", "searched": {"PET-MAD": {"starts": 34, "forms": 5, "paths": 188}, "r²SCAN": {"forms": 4, "paths": 18, "further_tops_looked_at": 24}}, "forms": [{"form": "A", "O": {"neighbours_A": {"Si": [1.79, 1.79], "Mo": [2.04, 2.04]}, "next_atom_beyond_those_A": 2.54, "Voronoi_volume_A3": 8.7, "Bader_charge_e": -1.67}, "over_the_lowest_form_eV": {"r²SCAN": 0.0}}, {"form": "B", "O": {"neighbours_A": {"Si": [1.6, 1.74], "Mo": [1.98]}, "next_atom_beyond_those_A": 2.5, "Voronoi_volume_A3": 9.4, "Bader_charge_e": -1.72}, "over_the_lowest_form_eV": {"r²SCAN": 0.14}}], "main_hops": [{"hop": 1, "between_forms": ["B", "B"], "atoms_that_move_A": [["O", 0.9]], "O_at_the_top": {"neighbours_A": {"Si": [1.62, 1.92, 1.95], "Mo": [1.99]}, "next_atom_beyond_those_A": 2.79, "Voronoi_volume_A3": 9.2, "Bader_charge_e": -1.74}, "top_over_its_two_ends_eV": {"r²SCAN": [0.05, 0.05]}, "top_over_the_lowest_form_eV": {"r²SCAN": 0.18}}, {"hop": 2, "between_forms": ["B", "A"], "atoms_that_move_A": [["O", 1.44]], "O_at_the_top": {"neighbours_A": {"Si": [1.83, 1.83, 1.88], "Mo": [2.02]}, "next_atom_beyond_those_A": 2.55, "Voronoi_volume_A3": 9.0, "Bader_charge_e": -1.74}, "top_over_its_two_ends_eV": {"r²SCAN": [0.72, 0.86]}, "top_over_the_lowest_form_eV": {"r²SCAN": 0.86}}], "lowest_route_in_any_direction": {"hops_in_a_repeat": 3, "repeat_A": 3.2, "highest_hop": 2, "migration_barrier_eV": {"r²SCAN": 0.86, "PBEsol": 0.87, "RPBE": 0.82}}}], "at_the_interface": [{"defect": "O as an interstitial", "searched": {"PET-MAD": {"starts": 220, "forms": 78, "paths": 542}, "r²SCAN": {"forms": 12, "paths": 19, "further_tops_looked_at": 27}}, "forms": [{"form": "A", "O": {"height_A": 0.53, "neighbours_A": {"Ta": [2.03, 2.03, 2.05], "Mo": [2.12]}, "next_atom_beyond_those_A": 2.49, "Voronoi_volume_A3": 10.6, "Bader_charge_e": -1.29}, "over_the_lowest_form_eV": {"r²SCAN": 0.0}}, {"form": "B", "O": {"height_A": 0.61, "neighbours_A": {"Si": [1.85], "Ta": [1.99, 2.01, 2.03]}, "next_atom_beyond_those_A": 2.62, "Voronoi_volume_A3": 10.3, "Bader_charge_e": -1.49}, "over_the_lowest_form_eV": {"r²SCAN": 0.48}}, {"form": "C", "O": {"height_A": 0.57, "neighbours_A": {"Ta": [2.01, 2.02, 2.04], "Mo": [2.1]}, "next_atom_beyond_those_A": 2.6, "Voronoi_volume_A3": 10.5, "Bader_charge_e": -1.29}, "over_the_lowest_form_eV": {"r²SCAN": 0.51}}, {"form": "D", "O": {"height_A": 0.12, "neighbours_A": {"Si": [1.8], "Ta": [2.07, 2.09, 2.15], "Mo": [2.24]}, "next_atom_beyond_those_A": 2.58, "Voronoi_volume_A3": 9.6, "Bader_charge_e": -1.52}, "over_the_lowest_form_eV": {"r²SCAN": 0.87}}, {"form": "E", "O": {"height_A": 0.54, "neighbours_A": {"Ta": [1.99, 2.04, 2.04], "Mo": [2.23], "Si": [2.34]}, "next_atom_beyond_those_A": 2.71, "Voronoi_volume_A3": 10.5, "Bader_charge_e": -1.35}, "over_the_lowest_form_eV": {"r²SCAN": 1.37}}, {"form": "F", "O": {"height_A": 0.22, "neighbours_A": {"Si": [1.73], "Ta": [1.99, 1.99, 2.09]}, "next_atom_beyond_those_A": 2.48, "Voronoi_volume_A3": 10.1, "Bader_charge_e": -1.5}, "over_the_lowest_form_eV": {"r²SCAN": 1.57}}], "main_hops": [{"hop": 1, "between_forms": ["F", "C"], "atoms_that_move_A": [["O", 1.84]], "O_at_the_top": {"height_A": 0.38, "neighbours_A": {"Ta": [1.93, 1.98], "Mo": [2.12]}, "next_atom_beyond_those_A": 2.39, "Voronoi_volume_A3": 10.8, "Bader_charge_e": -1.3}, "top_over_its_two_ends_eV": {"r²SCAN": [0.92, 1.99]}, "top_over_the_lowest_form_eV": {"r²SCAN": 2.5}}, {"hop": 2, "between_forms": ["E", "D"], "atoms_that_move_A": [["O", 1.61]], "O_at_the_top": {"height_A": 0.36, "neighbours_A": {"Ta": [1.94, 1.97], "Mo": [2.11], "Si": [2.29]}, "next_atom_beyond_those_A": 2.53, "Voronoi_volume_A3": 10.5, "Bader_charge_e": -1.32}, "top_over_its_two_ends_eV": {"r²SCAN": [1.22, 1.71]}, "top_over_the_lowest_form_eV": {"r²SCAN": 2.59}}, {"hop": 3, "between_forms": ["E", "F"], "atoms_that_move_A": [["O", 1.79]], "O_at_the_top": {"height_A": 0.37, "neighbours_A": {"Si": [1.75], "Ta": [1.95, 1.97]}, "next_atom_beyond_those_A": 2.46, "Voronoi_volume_A3": 10.8, "Bader_charge_e": -1.49}, "top_over_its_two_ends_eV": {"r²SCAN": [1.24, 1.04]}, "top_over_the_lowest_form_eV": {"r²SCAN": 2.61}}, {"hop": 4, "between_forms": ["B", "D"], "atoms_that_move_A": [["O", 1.94]], "O_at_the_top": {"height_A": 0.19, "neighbours_A": {"Si": [1.93], "Ta": [1.95, 2.03], "Mo": [2.18]}, "next_atom_beyond_those_A": 2.49, "Voronoi_volume_A3": 10.1, "Bader_charge_e": -1.45}, "top_over_its_two_ends_eV": {"r²SCAN": [2.22, 1.82]}, "top_over_the_lowest_form_eV": {"r²SCAN": 2.7}}], "lowest_route_along_[-111]": {"hops_in_a_repeat": 6, "repeat_A": {"[-111]": 4.5, "the normal to [-111]": 7.84}, "highest_hop": 4, "migration_barrier_eV": {"r²SCAN": 2.7, "PBEsol": 2.36, "RPBE": 2.35}}, "lowest_route_along_the_normal_to_[-111]": {"hops_in_a_repeat": 6, "repeat_A": {"[-111]": 4.5, "the normal to [-111]": 7.84}, "highest_hop": 4, "migration_barrier_eV": {"r²SCAN": 2.7, "PBEsol": 2.36, "RPBE": 2.35}}}], "result": {"in the perfect crystal": {"migration_barrier_eV": {"r²SCAN": 0.86, "PBEsol": 0.87, "RPBE": 0.82}}, "along [-111]": {"migration_barrier_eV": {"r²SCAN": 2.7, "PBEsol": 2.36, "RPBE": 2.35}}, "along the normal to [-111]": {"migration_barrier_eV": {"r²SCAN": 2.7, "PBEsol": 2.36, "RPBE": 2.35}}, "segregation_energy_eV_negative_if_bound": {"r²SCAN": -4.33, "PBEsol": -3.98, "RPBE": -3.86}, "easiest_top_over_the_lowest_state_in_the_perfect_crystal_eV": {"r²SCAN": -1.64, "PBEsol": -1.62, "RPBE": -1.51}, "easiest_direction_less_the_perfect_crystal_eV": {"r²SCAN": 1.84, "PBEsol": 1.49, "RPBE": 1.53}, "agreement": "The methods agree on the sign. In r²SCAN, PBEsol and RPBE the migration barrier is higher along the interface. They span 0.35 eV, or 19% of the largest.", "with_the_segregation_energy_counted": {"about": "That difference plus the segregation energy is the change in the activation energy of the flux that this defect carries, while it's dilute and in equilibrium with the perfect crystal. A strongly bound one soon fills its sites, and then gains less. Another defect may carry more.", "easiest_direction_less_the_perfect_crystal_eV": {"r²SCAN": -2.5, "PBEsol": -2.49, "RPBE": -2.33}, "agreement": "The methods agree on the sign. In r²SCAN, PBEsol and RPBE that flux has a lower activation energy along the interface. They span 0.17 eV, or 7% of the largest."}, "log10_rates": {"about": "The common logarithm of (kT/h) exp(−E/kT), per second, with that migration barrier as E. The prefactor is assumed, and entropies and correlation are left out, so it may be off by a few powers of ten. It's for a defect that is already there.", "at_100_C": {"easiest direction": {"r²SCAN": -23.6, "PBEsol": -19.0, "RPBE": -18.8, "spread": 4.8}, "perfect crystal": {"r²SCAN": 1.3, "PBEsol": 1.1, "RPBE": 1.8, "spread": 0.7}}, "at_400_C": {"easiest direction": {"r²SCAN": -7.1, "PBEsol": -4.5, "RPBE": -4.4, "spread": 2.7}, "perfect crystal": {"r²SCAN": 6.7, "PBEsol": 6.6, "RPBE": 7.0, "spread": 0.4}}}}, "structures": {"of": "O as an interstitial, at the interface, relaxed in r²SCAN", "cell_A": [[9.0347, 0.0, 0.0], [4.4959, 7.8367, 0.0], [-0.1181, 0.2051, 24.6637]], "interface_at_z_A": 12.33, "symbols": "Mo Si Si Mo Si Si Mo Si Si Mo Si Si N N N N N N N N N Ta Ta Ta Ta Ta Ta Ta Ta Ta Mo Si Si Mo Si Si Mo Si Si Mo Si Si Mo Si Si Mo Si Si Mo Si Si Mo Si Si Mo Si Si Mo Si Si Mo Si Si Mo Si Si Mo Si Si Mo Si Si Mo Si Si Mo Si Si Mo Si Si Mo Si Si Mo Si Si Mo Si Si Ta Ta Ta Ta Ta Ta Ta Ta Ta N N N N N N N N N Ta Ta Ta Ta Ta Ta Ta Ta Ta N N N N N N N N N Ta Ta Ta Ta Ta Ta Ta Ta Ta O", "lowest_form_A": [[8.52, 0.36, 24.51], [1.76, 1.58, 24.41], [8.51, 3.01, 24.38], [4.01, 0.33, 24.52], [6.4, 1.42, 0.06], [4.11, 2.88, 24.4], [10.94, 4.19, 24.5], [4.08, 5.66, 24.41], [10.72, 6.9, 24.38], [6.29, 4.3, 24.5], [8.62, 5.54, 24.27], [6.46, 6.65, 0.06], [7.55, 7.9, 20.69], [6.04, 5.26, 20.69], [4.55, 2.67, 20.67], [4.52, 7.89, 20.7], [3.02, 5.26, 20.65], [1.53, 2.68, 20.65], [10.58, 7.89, 20.66], [9.0, 5.3, 20.58], [7.56, 2.65, 20.66], [9.07, 7.04, 22.06], [7.54, 4.37, 22.05], [6.1, 1.79, 22.21], [6.05, 6.99, 22.22], [4.49, 4.33, 22.14], [3.07, 1.87, 22.11], [12.07, 6.96, 22.11], [10.45, 4.49, 22.0], [9.12, 1.79, 22.11], [5.28, 6.02, 2.1], [7.57, 7.34, 2.14], [0.77, 0.8, 2.07], [9.81, 6.01, 2.06], [12.06, 7.33, 2.07], [5.27, 0.78, 2.14], [3.04, 2.09, 2.08], [5.3, 3.42, 2.07], [3.03, 4.71, 2.05], [7.57, 2.12, 2.09], [9.83, 3.41, 2.03], [7.56, 4.72, 2.06], [6.43, 4.07, 4.34], [8.7, 5.38, 4.33], [6.4, 6.67, 4.36], [10.94, 4.07, 4.34], [4.17, 5.38, 4.36], [10.92, 6.67, 4.32], [4.18, 0.15, 4.36], [6.45, 1.47, 4.35], [4.15, 2.76, 4.34], [8.69, 0.16, 4.34], [1.93, 1.47, 4.34], [8.68, 2.76, 4.35], [7.56, 2.12, 6.61], [9.84, 3.43, 6.61], [7.54, 4.72, 6.59], [3.05, 2.12, 6.61], [5.3, 3.43, 6.59], [3.02, 4.72, 6.61], [9.81, 6.04, 6.59], [12.09, 7.36, 6.59], [5.29, 0.81, 6.62], [5.29, 6.04, 6.61], [7.56, 7.36, 6.61], [0.78, 0.81, 6.6], [8.72, 0.17, 8.87], [1.94, 1.5, 8.92], [8.69, 2.77, 8.88], [4.18, 0.19, 8.89], [6.45, 1.48, 8.87], [4.16, 2.79, 8.9], [10.94, 4.09, 8.87], [4.17, 5.39, 8.88], [10.9, 6.68, 8.8], [6.42, 4.08, 8.85], [8.7, 5.41, 8.81], [6.43, 6.7, 8.89], [5.31, 6.04, 11.11], [7.56, 7.41, 11.39], [0.9, 0.75, 11.21], [9.79, 6.04, 11.09], [12.02, 7.29, 10.86], [5.23, 0.75, 11.18], [3.04, 2.28, 11.13], [5.4, 3.46, 11.21], [3.0, 4.82, 11.24], [7.55, 2.13, 11.11], [9.74, 3.48, 11.21], [7.56, 4.79, 10.89], [9.07, 7.02, 13.57], [7.52, 4.43, 13.42], [5.85, 1.89, 13.46], [5.98, 7.02, 13.58], [4.45, 4.4, 13.51], [3.03, 1.63, 13.64], [12.06, 6.8, 13.45], [10.62, 4.4, 13.53], [9.23, 1.89, 13.46], [7.53, 7.82, 15.04], [6.02, 5.27, 14.95], [4.51, 2.66, 15.01], [4.53, 7.87, 14.98], [3.03, 5.26, 15.0], [1.54, 2.65, 15.0], [10.52, 7.87, 14.97], [9.05, 5.27, 14.94], [7.54, 2.69, 14.92], [9.04, 7.0, 16.4], [7.54, 4.39, 16.35], [6.05, 1.78, 16.36], [6.02, 7.0, 16.41], [4.53, 4.39, 16.39], [3.03, 1.78, 16.43], [12.05, 7.02, 16.37], [10.55, 4.39, 16.38], [9.05, 1.78, 16.36], [7.52, 7.88, 17.84], [6.03, 5.27, 17.82], [4.55, 2.66, 17.83], [4.52, 7.88, 17.82], [3.03, 5.27, 17.81], [1.52, 2.65, 17.82], [10.56, 7.89, 17.81], [9.04, 5.26, 17.8], [7.54, 2.65, 17.8], [9.04, 7.02, 19.23], [7.54, 4.4, 19.22], [6.06, 1.79, 19.26], [6.03, 7.01, 19.28], [4.53, 4.4, 19.26], [3.03, 1.79, 19.27], [12.06, 7.01, 19.24], [10.55, 4.4, 19.22], [9.06, 1.79, 19.24], [7.54, 0.94, 12.86]], "top_of_the_easiest_route_A": [[8.52, 0.36, 24.51], [1.76, 1.58, 24.41], [8.51, 3.01, 24.38], [4.01, 0.33, 24.52], [6.4, 1.42, 0.06], [4.11, 2.88, 24.4], [10.94, 4.19, 24.5], [4.08, 5.66, 24.41], [10.72, 6.9, 24.38], [6.29, 4.3, 24.5], [8.62, 5.54, 24.27], [6.46, 6.65, 0.06], [7.55, 7.9, 20.69], [6.04, 5.26, 20.69], [4.55, 2.67, 20.67], [4.52, 7.89, 20.7], [3.02, 5.26, 20.65], [1.53, 2.68, 20.65], [10.58, 7.89, 20.66], [9.0, 5.3, 20.58], [7.56, 2.65, 20.66], [9.07, 7.04, 22.06], [7.54, 4.37, 22.05], [6.1, 1.79, 22.21], [6.05, 6.99, 22.22], [4.49, 4.33, 22.14], [3.07, 1.87, 22.11], [12.07, 6.96, 22.11], [10.45, 4.49, 22.0], [9.12, 1.79, 22.11], [5.27, 6.03, 2.09], [7.57, 7.35, 2.13], [0.78, 0.81, 2.06], [9.82, 6.02, 2.04], [12.06, 7.34, 2.07], [5.27, 0.79, 2.13], [3.04, 2.1, 2.07], [5.3, 3.43, 2.06], [3.04, 4.72, 2.04], [7.57, 2.13, 2.07], [9.83, 3.42, 2.02], [7.56, 4.73, 2.05], [6.43, 4.09, 4.32], [8.7, 5.4, 4.31], [6.4, 6.69, 4.34], [10.95, 4.09, 4.31], [4.17, 5.4, 4.34], [10.92, 6.69, 4.31], [4.18, 0.17, 4.34], [6.45, 1.49, 4.34], [4.16, 2.78, 4.32], [8.69, 0.18, 4.32], [1.93, 1.49, 4.32], [8.69, 2.78, 4.33], [7.56, 2.15, 6.57], [9.84, 3.46, 6.58], [7.54, 4.75, 6.57], [3.05, 2.15, 6.58], [5.31, 3.46, 6.57], [3.03, 4.75, 6.58], [9.81, 6.07, 6.56], [12.08, 7.38, 6.57], [5.29, 0.84, 6.6], [5.3, 6.07, 6.58], [7.56, 7.39, 6.6], [0.79, 0.84, 6.57], [8.71, 0.19, 8.81], [1.94, 1.53, 8.86], [8.68, 2.8, 8.8], [4.19, 0.21, 8.84], [6.44, 1.51, 8.85], [4.19, 2.83, 8.86], [10.95, 4.14, 8.81], [4.18, 5.42, 8.86], [10.92, 6.72, 8.79], [6.43, 4.12, 8.83], [8.7, 5.45, 8.79], [6.42, 6.74, 8.87], [5.3, 6.09, 11.11], [7.56, 7.44, 11.32], [0.78, 0.85, 11.06], [9.8, 6.08, 11.06], [12.02, 7.4, 10.89], [5.27, 0.79, 11.2], [3.09, 2.26, 11.02], [5.4, 3.44, 11.18], [3.0, 4.85, 11.23], [7.61, 2.13, 11.05], [9.74, 3.58, 11.0], [7.55, 4.86, 10.92], [9.08, 7.0, 13.54], [7.51, 4.41, 13.43], [5.98, 1.8, 13.51], [6.02, 6.94, 13.6], [4.43, 4.36, 13.48], [3.11, 1.62, 13.71], [12.06, 6.96, 13.44], [10.59, 4.34, 13.5], [8.87, 1.74, 13.59], [7.54, 7.82, 15.06], [6.02, 5.24, 14.96], [4.52, 2.64, 15.02], [4.49, 7.85, 15.0], [3.01, 5.24, 14.95], [1.52, 2.64, 15.02], [10.54, 7.86, 14.97], [9.05, 5.24, 14.94], [7.52, 2.64, 14.96], [9.04, 6.98, 16.4], [7.53, 4.38, 16.36], [6.03, 1.77, 16.39], [6.02, 6.99, 16.42], [4.53, 4.38, 16.38], [3.02, 1.77, 16.45], [12.04, 6.99, 16.38], [10.54, 4.37, 16.37], [9.05, 1.77, 16.4], [7.52, 7.86, 17.85], [6.03, 5.26, 17.82], [4.54, 2.65, 17.84], [4.52, 7.86, 17.84], [3.02, 5.26, 17.81], [1.52, 2.65, 17.83], [10.55, 7.88, 17.82], [9.04, 5.25, 17.8], [7.54, 2.64, 17.82], [9.04, 7.01, 19.24], [7.53, 4.4, 19.22], [6.05, 1.78, 19.27], [6.03, 7.01, 19.29], [4.53, 4.4, 19.26], [3.03, 1.78, 19.27], [12.06, 7.0, 19.25], [10.55, 4.4, 19.22], [9.06, 1.78, 19.26], [1.57, 1.81, 12.52]]}, "run_times": ["search for forms and paths on the learned potential PET-MAD, 2 runs (82 to 136 atoms): 64 to 3,844 s each on 16 vCPUs (AMD EPYC, Intel Xeon).", "r²SCAN relaxations of forms, paths and saddles in the DFT code, 95 runs (82 to 136 atoms): 63 to 11,194 s each on 8 vCPUs (AMD EPYC, AMD EPYC 9755, Intel Xeon, Intel Xeon 6975P-C).", "search for forms and paths on the learned potential PET-MAD, 46 runs (82 to 136 atoms): 1 to 2,388 s each on 8 vCPUs (AMD EPYC, AMD EPYC 9755, Intel Xeon).", "r²SCAN relaxations of forms, paths and saddles in the DFT code, in which at least one calculation stopped for want of memory: 5,861 s on 8 vCPUs (AMD EPYC 9755).", "r²SCAN relaxations of forms, paths and saddles in the DFT code (136 atoms): 5,749 s on 16 vCPUs (Intel Xeon 6975P-C).", "r²SCAN single point, with a search for lower electronic states, in the DFT code, 13 runs (135 to 433 atoms): 44 to 83 s each on one H100.", "PBEsol stresses of the perfect crystal, for its lattice, in the DFT code (3 atoms): 20 s on 16 vCPUs (AMD EPYC).", "PBEsol single point, with a search for lower electronic states, in the DFT code, 5 runs (135 to 433 atoms): 26 to 42 s each on one H100.", "RPBE stresses of the perfect crystal, for its lattice, in the DFT code (3 atoms): 19 s on 16 vCPUs (AMD EPYC).", "RPBE single point, with a search for lower electronic states, in the DFT code, 5 runs (135 to 433 atoms): 25 to 42 s each on one H100.", "r²SCAN relaxations of forms, paths and saddles in the DFT code, 3 runs (82 atoms): 1,279 to 2,006 s each on 32 vCPUs (AMD EPYC 9755).", "r²SCAN single point, with a search for lower electronic states, in the DFT code, 6 runs (81 to 82 atoms): 327 to 573 s each on 8 vCPUs (AMD EPYC, Intel Xeon).", "PBEsol single point, with a search for lower electronic states, in the DFT code, 4 runs (81 to 82 atoms): 200 to 253 s each on 8 vCPUs (AMD EPYC, Intel Xeon).", "RPBE single point, with a search for lower electronic states, in the DFT code, 4 runs (81 to 82 atoms): 152 to 261 s each on 8 vCPUs (AMD EPYC, Intel Xeon).", "r²SCAN relaxation (82 atoms): 105 s on 8 vCPUs (AMD EPYC).", "rev-vdW-DF2 stresses of the perfect crystal, for its lattice, in the DFT code (3 atoms): 36 s on 16 vCPUs (Intel Xeon).", "rev-vdW-DF2 single point, with a search for lower electronic states, in the DFT code, 2 runs (81 to 82 atoms): 183 to 313 s each on 8 vCPUs (AMD EPYC, Intel Xeon).", "r²SCAN relaxation (433 atoms): 20 s on one H100.", "rev-vdW-DF2 single point, with a search for lower electronic states, in the DFT code, 2 runs (432 to 433 atoms): 29 to 45 s each on one H100."]}